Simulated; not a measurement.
{"formula": "CsCuF6", "space_group": "R-3m", "property": "band gap", "method": {"name": "HSE06, without phonons or spin–orbit coupling, but for the values that name the coupling", "program": "dft", "known_error": "In our one test on a compound with trivalent Cu, Ag or Au, the mixed-valent AgO, HSE06's gap was a few tenths of an eV narrower than the measured one, though it often overstates other metals' gaps between d levels."}, "notes": ["If this gap lies between the filled and the empty d levels of Cu, HSE06 may overstate it, since in pyrite it sets such levels over 1 eV farther apart than GW does (Zhang and Jiang, 2021, Front. Chem. 9, 747972).", "Coordinates of k are in the reciprocal axes of the conventional cell."], "values": {"band_gap_eV": 2.76, "gap_type": "indirect", "valence_top_at": "zone-boundary point k = (0, 0, 1.5)", "conduction_bottom_at": "zone-boundary point k = (0, 0.5, 1)", "least_direct_gap_eV": 2.83, "least_direct_gap_at": "zone-boundary point k = (0, 0.5, 1)", "band_gap_with_spin_orbit_eV": 2.74}, "structure": {"cell": {"a": 5.758, "c": 14.34}, "sites": [["Cs", "3a", 0, 0, 0], ["Cu", "3b", 0, 0, 0.5], ["F", "18h", 0.1445, 0.8555, 0.4295]], "relaxed_in": "r²SCAN", "starting_structure": "a calculated one from the Alexandria database"}, "ground_state": {"method": "r²SCAN", "program": "dft", "energy_above_hull_meV_per_atom": 25, "band_gap_eV": 1.23, "magnetic_order": "none"}, "notes_on_the_results": {"notes": ["The gap with spin–orbit coupling is HSE06's, less the 0.02 eV that the coupling takes from the gap in r²SCAN on this structure.", "In hindsight, the test on AgO probably shows no error of HSE06's."]}, "run_times": {"this_property": ["HSE06 single point with band energies (8 atoms, 5×5×5 k-mesh, bands at 3 k-points): 17 s on 16 vCPUs (Intel Xeon).", "r²SCAN+SOC single point with band energies (8 atoms, 4×4×4 k-mesh, with a search for the band edges over many further k-points): 8 s on 16 vCPUs (Intel Xeon).", "Together these used 6.7 vCPU-minutes.", "Of these, the runs added for a study of the band edges with spin–orbit coupling (methods run: r²SCAN+SOC) used 2.1 vCPU-minutes.", "A calculation may also rest on runs that weren't added for it."]}}